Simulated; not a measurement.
{"formula": "ZrNbCo", "space_group": "Fddd", "property": "plasma frequency and Fermi velocity", "method": {"name": "r²SCAN", "program": "The DFT code and BoltzTraP2 26.3.1", "known_error": "In our tests on 28 metals, its plasma frequencies missed the measured ones by 13% in the median and were mostly too high, most of all in the magnets Fe and FeSn, at 1.7 and 2.6 times the measured."}, "notes": ["BoltzTraP2 interpolated the bands from 1268 irreducible k-points. The sums over the Fermi surface are at 300 K, without spin–orbit coupling. The plasma frequency is Drude's, unscreened. All electrons are taken to have one mean free path λ, which isn't calculated. Correlations that make electrons heavier are left out.", "The remaining notes are on the crystal's structure and ground state.", "r²SCAN puts the magnetic metals Cr, Fe and Co too low in energy beside many of their compounds, so one that has been made can seem unstable, most of all where that element is among its competing phases."], "structure": {"origin_choice": 2, "cell": {"a": 4.96, "b": 8.957, "c": 17.947}, "sites": [["Zr", "16f", 0.125, 0.2911, 0.125], ["Nb", "16g", 0.125, 0.125, 0.5442], ["Co", "16g", 0.125, 0.125, 0.0006]], "relaxed_in": "r²SCAN", "starting_structure": "a calculated one from the Alexandria database"}, "values": {"plasma_frequency_eV": 2.74, "rms_fermi_velocity_1e5_m_per_s": 2.26, "resistivity_times_mean_free_path_1e-16_ohm_m2": 15.8, "lowest_plasma_frequency_eV": 2.39, "highest_plasma_frequency_eV": 3.0, "resistivity_times_mean_free_path_along_best_axis_1e-16_ohm_m2": 13.2, "resistivity_times_mean_free_path_along_worst_axis_1e-16_ohm_m2": 19.5}, "ground_state": {"method": "r²SCAN", "program": "dft", "energy_above_hull_meV_per_atom": 117, "magnetic_order": "none"}, "notes_on_the_results": {"notes": ["The plasma frequency is 3.00 eV along a, 2.79 along c and 2.39 along b, with a root mean square of 2.74. On their own k-mesh, these sums have 0.93 states per eV and atom at the Fermi level.", "The resistivity times λ is 13.2 × 10⁻¹⁶ Ω m² along a, 15.8 along c and 19.5 along b, with a harmonic mean of 15.8.", "The remaining notes are on the crystal's structure and ground state.", "Another structure of this formula, one from Alexandria in space group Fmmm, lies 11 meV per atom below the crystal."]}, "run_times": {"this_property": ["r²SCAN single point with band energies, 8 runs (12 atoms, 320 k-points): from 10 s (bands at 77 k-points) to 54 s (bands at 634 k-points) on 16 vCPUs (Intel Xeon), summing to 4.8 min.", "BoltzTraP2, band interpolation and Boltzmann transport, 4 runs (12 atoms): from 4 s (10 bands, 77 irreducible k-points) to 11 s (11 bands, 1,268 irreducible k-points) on 4 vCPUs (AMD EPYC), summing to 25 s.", "Together these used 78 vCPU-minutes."]}}